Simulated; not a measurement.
{"formula": "YAgSi", "space_group": "P-62m", "property": "Seebeck coefficient against doping and temperature", "of": {"carriers": "holes"}, "method": {"name": "Boltzmann equation at a constant relaxation time, on r²SCAN's bands with spin–orbit coupling", "program": "The DFT code and BoltzTraP2 26.3.1", "known_error": "In our tests on six undoped semimetals at 300 K, it had the wrong sign in four, and missed the measured coefficients by 9 to 177 μV/K. In later tests with the DFT code on ScAs and WSi₂, whose bands overlap by over 1 eV, it had the right signs, and missed their small coefficients by up to 7 μV/K. Our only test on a doped crystal whose bands overlap by over 0.1 eV in r²SCAN was Cu₃SbSe₄, which is really a semiconductor, and there it missed measured coefficients by up to 340 μV/K."}, "notes": ["BoltzTraP2 interpolated the bands from 467 k-points that symmetry leaves distinct, and misses further points near the edges by about 1 meV.", "Each mass is that of one parabolic band with as many holes and the same conductivity or Seebeck coefficient. Those are of the holes alone, and count the undoped crystal's own among them.", "The values without an axis are for grains of all orientations side by side.", "While one sign of carrier conducts, the coefficient depends on how the relaxation time changes with energy, and not on its length. The second set of values has scattering in proportion to the density of states, which in doped crystals missed measurements by more, nearly always falling short, and sometimes had the wrong sign. Among undoped semimetals it had the measured sign in CoSi, NbP, NbAs, TaAs and ScAs, but on r²SCAN's bands not in Fe₂VAl.", "Doping only moves the Fermi level in the static crystal's bands, which is crude at 10²¹ per cm³. Phonon drag and polarons are left out, and whether the crystal can be so doped or so heated isn't calculated."], "caution": "Some of these results are doubtful; see the notes after them.", "values": {"net_doping_per_cm3": [1e+18, 1e+19, 1e+20, 1e+21], "seebeck_coefficient_microvolt_per_K": {"300 K": [-18, -18, -14, 37], "600 K": [-15, -14, -8, 52], "900 K": [-5, -5, 2, 57]}, "seebeck_coefficient_with_scattering_by_density_of_states_microvolt_per_K": {"300 K": [-28, -28, -23, 35], "600 K": [-32, -32, -26, 28], "900 K": [-28, -28, -24, 14]}, "seebeck_coefficient_by_axis_microvolt_per_K": {"a": {"300 K": [-6, -5, -1, 43], "600 K": [5, 5, 13, 67], "900 K": [19, 20, 27, 76]}, "c": {"300 K": [-26, -25, -23, 32], "600 K": [-27, -27, -22, 40], "900 K": [-21, -21, -15, 41]}}, "conductivity_over_relaxation_time_1e18_per_ohm_m_s": {"300 K": [34, 34, 33, 43], "600 K": [39, 39, 38, 47], "900 K": [44, 44, 44, 52]}, "conductivity_over_relaxation_time_by_axis_1e18_per_ohm_m_s": {"a": {"300 K": [20, 20, 20, 30], "600 K": [22, 22, 22, 33], "900 K": [26, 26, 27, 36]}, "c": {"300 K": [64, 63, 60, 70], "600 K": [71, 71, 69, 76], "900 K": [80, 80, 79, 84]}}, "undoped_seebeck_coefficient_microvolt_per_K": {"300 K": -18, "600 K": -15, "900 K": -5}, "undoped_seebeck_coefficient_with_scattering_by_density_of_states_microvolt_per_K": {"300 K": -29, "600 K": -32, "900 K": -28}, "undoped_seebeck_coefficient_by_axis_microvolt_per_K": {"a": {"300 K": -6, "600 K": 5, "900 K": 19}, "c": {"300 K": -26, "600 K": -27, "900 K": -21}}, "undoped_conductivity_over_relaxation_time_1e18_per_ohm_m_s": {"300 K": 34, "600 K": 39, "900 K": 44}, "undoped_conductivity_over_relaxation_time_by_axis_1e18_per_ohm_m_s": {"a": {"300 K": 20, "600 K": 22, "900 K": 26}, "c": {"300 K": 64, "600 K": 71, "900 K": 80}}, "undoped_carriers_of_each_sign_per_cm3": {"300 K": 2.4e+20, "600 K": 3.1e+20, "900 K": 4.1e+20}, "fermi_level_below_the_valence_band_top_eV": {"300 K": [0.15, 0.15, 0.17, 0.3], "600 K": [0.15, 0.15, 0.16, 0.29], "900 K": [0.14, 0.15, 0.16, 0.28]}, "conductivity_mass_in_electron_masses": {"300 K": [0.54, 0.54, 0.57, 0.67], "600 K": [0.59, 0.59, 0.61, 0.69], "900 K": [0.64, 0.64, 0.65, 0.71]}, "seebeck_mass_in_electron_masses": {"300 K": [0.99, 1.0, 1.1, 1.5], "600 K": [1.2, 1.2, 1.3, 1.5], "900 K": [1.3, 1.3, 1.3, 1.5]}, "highest_power_factor_over_relaxation_time_1e10_W_per_m_K2_s": {"300 K": 6.1, "600 K": 13, "900 K": 17}, "doping_at_that_power_factor_per_cm3": {"300 K": 1e+21, "600 K": 1e+21, "900 K": 1e+21}, "seebeck_coefficient_at_that_power_factor_microvolt_per_K": {"300 K": 37, "600 K": 52, "900 K": 57}, "overlap_of_these_bands_eV": 0.27}, "structure": {"cell": {"a": 7.041, "c": 4.191}, "sites": [["Y", "3f", 0.4173, 0, 0], ["Ag", "3g", 0.7503, 0, 0.5], ["Si", "1a", 0, 0, 0], ["Si", "2d", "1/3", "2/3", 0.5]], "relaxed_in": "r²SCAN", "starting_structure": "a calculated one from the Materials Project"}, "ground_state": {"method": "r²SCAN", "program": "dft", "energy_above_hull_meV_per_atom": 0, "magnetic_order": "none"}, "notes_on_the_results": {"notes": ["The undoped crystal's own electrons and holes change the coefficient by 10 μV/K or more up to 10²⁰ per cm³ at 300 K, up to 10²¹ at 600 K and up to 10²¹ at 900 K, and the second set's often at heavier doping and lower temperature too. Those values, of which some even have their sign reversed, hang on the overlap, and on giving electrons and holes the same relaxation time. r²SCAN can close a real gap. HSE06 gives these bands no gap.", "The bands have an overlap of 0.27 eV, against an overlap of 0.27 eV without spin–orbit coupling. A narrow gap or an overlap can change much with the method, and these results with it.", "Within 0.3 eV of their top, the valence bands have maxima at a point near k = (0, 0, 0.11) (2 valleys), at Γ (one valley, 0.05 eV lower) and at Γ (one valley, 0.06 eV lower). Here k is in the reciprocal axes of the conventional cell. Valleys with a barrier of under 15 meV between them count as one.", "If the real crystal has a gap, even HSE06 may leave it too narrow or closed, since the structure was relaxed without one, which can move the bonds that set it.", "The undoped values hang on the overlap, and the coefficient above all on the assumption that electrons and holes have the same relaxation time.", "The highest power factor is sought among the dopings of 10¹⁷ to 10²¹ per cm³ that give the coefficient the carriers' own sign, and leave the Fermi level within 0.5 eV of the overlap. At 300, 600 and 900 K it is still rising at one of those limits. At 300, 600 and 900 K its coefficient is under 100 μV/K in size, so the carriers' own conduction of heat would leave a poor thermoelectric."]}, "run_times": {"this_property": ["r²SCAN+SOC single point with band energies, 4 runs (9 atoms, 360 k-points): from 31 s (bands at 78 k-points) to 63 s (bands at 204 k-points) on 16 vCPUs (AMD EPYC), summing to 3.0 min.", "BoltzTraP2, band interpolation and Boltzmann transport (9 atoms, 22 bands, 467 irreducible k-points): 25 s on 4 vCPUs (AMD EPYC).", "BoltzTraP2, band interpolation and search for valleys (9 atoms, 22 bands, 467 irreducible k-points): 18 s on 4 vCPUs (AMD EPYC).", "Together these used 52 vCPU-minutes."]}}